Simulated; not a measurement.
{"formula": "LaAg3F6", "space_group": "P2_1/c", "property": "refractive index and optical absorption", "method": {"name": "r²SCAN by independent particles, moved to HSE06's gap, without excitons, local fields, phonons or spin–orbit coupling", "program": "dft", "known_error": "In our tests on 54 crystals with direct gaps over 1.2 eV, it missed the refractive index measured below the gap by 3% on average, while Abbe numbers were about a quarter too high, and absorption near the edge was often only half the measured."}, "notes": ["r²SCAN misplaces the f levels of La, so the transitions from or to them are unreliable.", "The onsets share the error of HSE06's gap. In our tests on 80 compounds of Cu or Ag, HSE06 missed the measured gap by 0.35 eV on average, and was usually too narrow.", "The remaining notes are on the crystal's structure and ground state.", "r²SCAN puts Cu's and Ag's filled d levels too high, so such a compound's gap is typically 1 to 2 eV too narrow, and can close."], "caution": "Some of these results are doubtful; see the notes after them.", "values": {"refractive_index_at_long_wavelengths": 1.75, "electronic_permittivity": 3.07, "refractive_index_at_589_nm": 1.78, "refractive_index_at_589_nm_by_polarisation": {"at 33° from a": 1.77, "along b": 1.78, "at 11° from c": 1.8}, "birefringence_at_long_wavelengths": 0.03, "birefringence_at_589_nm": 0.036, "abbe_number": 32, "onset_of_direct_absorption_at_1_per_μm_eV": 3.86, "onset_above_band_gap_eV": 0.69, "onset_of_direct_absorption_at_10_per_μm_eV": 4.7, "direct_absorption_at_589_nm_per_μm": 0, "efficiency_of_an_ideal_solar_cell_0.5_μm_thick_by_direct_absorption_percent": 0.5}, "structure": {"cell": {"a": 7.295, "b": 5.592, "c": 7.894, "beta": 112.22}, "sites": [["Ag", "2a", 0, 0, 0], ["Ag", "4e", 0.1524, 0.0109, 0.675], ["La", "2d", 0.5, 0, 0.5], ["F", "4e", 0.162, 0.1633, 0.3705], ["F", "4e", 0.239, 0.707, 0.4529], ["F", "4e", 0.4461, 0.2356, 0.2191]], "relaxed_in": "r²SCAN", "starting_structure": "a calculated one from the Alexandria database"}, "ground_state": {"method": "r²SCAN", "program": "dft", "energy_above_hull_meV_per_atom": 98, "magnetic_order": "none"}, "notes_on_the_results": {"notes": ["Every transition is moved up by 1.34 eV, which makes the least direct gap 3.19 eV, as in HSE06. The band gap in HSE06 is 3.16 eV, and without phonons nothing is absorbed between the two.", "The transition across r²SCAN's least direct gap, at Γ, is forbidden or nearly so: its Kane energy 2|p|²/m is under 0.01 eV. The first transition at that point whose mean Kane energy is 1 eV or more lies 2.75 eV higher.", "Direct absorption that is under 1 per μm, but can still matter in a thick piece, begins at the least direct gap of 3.19 eV.", "Some polarisation reaches 1 per μm at 3.80 eV, and at 3.91 eV all of them do, a spread of 0.11 eV. The first polarisation lies along b and the last at 5° from a, 90° apart.", "Sunlight (AM1.5G) offers 1.2 mA/cm² above the band gap of 3.16 eV, of which a film 500 nm thick on a mirror, with no reflection at its front, absorbs 0.2. With only the radiative loss of a perfect absorber with that gap, a film's efficiency would be 0.5%.", "Spin–orbit coupling, which is left out, narrows the band gap by 0.08 eV, and may move the onsets by as much.", "The remaining notes are on the crystal's structure and ground state.", "The crystal's relaxation moved far from the starting structure."]}, "run_times": {"this_property": ["HSE06 single point with band energies (20 atoms, 36 k-points, bands at 7 k-points): 34 s on 16 vCPUs (AMD EPYC).", "r²SCAN single point with independent-particle optics (20 atoms, 60 k-points, 30-point k-mesh for the optics, 197 bands, k·p interpolation between the k-points): 1.8 min on 4 vCPUs (AMD EPYC).", "r²SCAN single point with independent-particle optics (20 atoms, 60 k-points, 1 k-point for the optics, 54 empty bands): 40 s on 4 vCPUs (AMD EPYC).", "Together these used 19 vCPU-minutes."]}}